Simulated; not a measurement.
{"formula": "TlPbScCl6", "space_group": "P-31c", "property": "spin–orbit splittings at the band edges", "method": {"name": "r²SCAN with spin–orbit coupling", "program": "dft", "known_error": "In our tests on 11 semiconductors with no atom heavier than tellurium, r²SCAN's split-off energies were typically 5% under the measured ones (in Carrier and Wei, arXiv:cond-mat/0403409), while its gaps are usually too narrow, and its spin splittings have had only one test against measurement (Sakano et al., arXiv:1205.3005)."}, "notes": ["The bands, and so the gap, were made self-consistent with spin–orbit coupling, with no atom moved.", "The crystal has an inversion, which with time reversal keeps every level twofold, so no band's spins are split.", "Coordinates of k are in the reciprocal axes of the conventional cell.", "The remaining notes are on the crystal's structure and ground state.", "The gap of a halide in r²SCAN+rVV10 is typically 25 to 35% too narrow, by our tests.", "With spin–orbit coupling a gap in r²SCAN+rVV10 is usually too narrow, so it needn't be nearer the real one than the gap without."], "structure": {"cell": {"a": 7.132, "c": 12.541}, "sites": [["Tl", "2b", 0, 0, 0], ["Pb", "2c", "1/3", "2/3", 0.25], ["Sc", "2d", "2/3", "1/3", 0.25], ["Cl", "12i", 0.0405, 0.392, 0.6337]], "relaxed_in": "r²SCAN+rVV10", "starting_structure": "a calculated one from the Alexandria database"}, "values": {"r²SCAN_gap_without_the_coupling_eV": 3.61, "r²SCAN_gap_with_the_coupling_eV": 3.46, "valence_top_at": "Γ", "conduction_bottom_at": "near k = (0.42, −0.21, 0.17)", "valence_spin_splitting_meV": 0, "valence_spin_splitting_coefficient_α_eV_Å": 0, "conduction_spin_splitting_meV": 0, "conduction_spin_splitting_coefficient_α_eV_Å": 0}, "ground_state": {"method": "r²SCAN+rVV10", "program": "dft", "energy_above_hull_meV_per_atom": 44, "magnetic_order": "none"}, "notes_on_the_results": {"notes": ["Without the coupling, neither edge is a threefold level that lies clear of the other bands, so no split-off energy is given."]}, "run_times": {"this_property": ["r²SCAN single point, 2 runs (18 atoms): 12 s (32 k-points) and 13 s (75 k-points) on 4 vCPUs (Intel Xeon).", "r²SCAN single point with band energies, 2 runs (18 atoms, 32 k-points): 5 s (bands at 21 k-points) and 14 s (bands at 25 k-points) on 16 vCPUs (Intel Xeon).", "r²SCAN+SOC single point with band energies (18 atoms, 32 k-points, with a search for the band edges over many further k-points): 29 s on 16 vCPUs (Intel Xeon).", "Together these used 14 vCPU-minutes."]}}